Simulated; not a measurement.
{"formula": "Y2Ni5Cu5", "space_group": "Pmmm", "property": "relaxed structure and formation energy", "method": {"name": "r²SCAN", "program": "dft", "known_error": "On alloys and other crystals with few anions or none in our tests, it missed measured formation enthalpies by 0.05 eV per atom and volumes by 1.5% on average. Its competing phases and elements may have used any of our builds. Put on one zero, their energies agreed within 0.13 meV per atom in nine of ten, but about one magnetic run in fifty ended in another state."}, "notes": ["A learned potential took the relaxation's first steps, and DFT finished it. No distortion of lower symmetry was looked for, except any that an order of spins or orbitals brings, so the crystal may be unstable against one.", "The hull is built from a list of measured and predicted phases of these elements, in the same method. Most of those were relaxed by a learned potential and then loosely by DFT, which in a few left the potential's cell as it was.", "In our tests the cohesive energies of 22 transition metals missed by 0.4 eV per atom on average, and a compound carries its elements' errors in proportion.", "The states at the Fermi level are averaged over about 0.1 eV.", "A label such as Y1 counts that element's sites, in the structure's order.", "The formation energy is relative to hcp Y (ferromagnetic in r²SCAN, unlike the real metal; the moments lower that metal by about 40 meV per Y atom), ferromagnetic fcc Ni and fcc Cu.", "Our list of phases has no other structure of this formula, so none was compared.", "The relaxed crystal is itself among the listed phases, one from the Materials Project."], "structure": {"cell": {"a": 3.925, "b": 4.938, "c": 8.529}, "sites": [["Y", "1a", 0, 0, 0], ["Y", "1g", 0, 0.5, 0.5], ["Ni", "1d", 0.5, 0, 0.5], ["Ni", "4v", 0.5, 0.2491, 0.2515], ["Cu", "1f", 0.5, 0.5, 0], ["Cu", "2q", 0, 0, 0.333], ["Cu", "2r", 0, 0.5, 0.1704]], "relaxed_in": "r²SCAN", "before_relaxation": {"source": "a calculated one from the Materials Project", "space_group": "Pmmm", "cell": {"a": 3.927, "b": 4.944, "c": 8.514}, "sites": [["Y", "1a", 0, 0, 0], ["Y", "1g", 0, 0.5, 0.5], ["Ni", "1d", 0.5, 0, 0.5], ["Ni", "4v", 0.5, 0.2493, 0.2513], ["Cu", "1f", 0.5, 0.5, 0], ["Cu", "2q", 0, 0, 0.3321], ["Cu", "2r", 0, 0.5, 0.1702]]}}, "values": {"formation_energy_eV_per_atom": -0.25, "energy_above_hull_meV_per_atom": 1, "cohesive_energy_eV_per_atom": 4.5, "band_gap_eV": 0.0, "states_at_fermi_level_per_eV_per_atom": 0.56, "unenhanced_sommerfeld_coefficient_mJ_per_K2_per_mol_of_atoms": 1.32, "density_g_per_cm3": 7.93, "volume_Å3_per_atom": 13.78, "magnetic_order": "none", "dimensions_of_bonding": 3, "is_polar": false, "nearest_neighbours_Å": {"Ni–Cu": 2.42, "Cu–Cu": 2.44, "Y–Cu": 2.81}, "neighbours": {"Y1": "10 Cu (2 at 2.84, 4 at 2.86 and 4 at 3.15 Å) and 8 Ni at 3.16 Å", "Y2": "6 Cu (2 at 2.81 and 4 at 2.85 Å) and 12 Ni (8 at 3.14 and 4 at 3.15 Å)", "Ni1": "4 Cu at 2.42 Å, 4 Ni at 2.45 Å and 4 Y at 3.15 Å [icosahedron]", "Ni2": "5 Cu (4 at 2.42 and 1 at 2.48 Å), 3 Ni (1 at 2.45, 1 at 2.46 and 1 at 2.48 Å) and 4 Y (2 at 3.14 and 2 at 3.16 Å) [icosahedron]", "Cu1": "4 Cu at 2.44 Å, 4 Ni at 2.48 Å and 4 Y at 3.15 Å [icosahedron]", "Cu2": "6 Ni at 2.42 Å, 3 Cu (2 at 2.83 and 1 at 2.85 Å) and 3 Y (1 at 2.84 and 2 at 2.85 Å)", "Cu3": "4 Ni at 2.42 Å, 5 Cu (2 at 2.44, 2 at 2.83 and 1 at 2.91 Å) and 3 Y (1 at 2.81 and 2 at 2.86 Å)"}, "shortest_distances_of_other_pairs_Å": {"Y–Y": 3.93}, "lowest_mixture_of_other_formulas": [{"formula": "YNi2Cu3", "space_group": "P6/mmm", "share_of_atoms": 0.833, "formation_energy_eV_per_atom": -0.243, "structure_is_by_analogy": true}, {"formula": "YNi5", "space_group": "P6/mmm", "share_of_atoms": 0.167, "formation_energy_eV_per_atom": -0.292, "structure_is_from": "the Materials Project"}], "energy_above_that_mixture_meV_per_atom": 1}, "notes_on_the_results": {"notes": ["No lower state came from starting with parallel or opposed spins."]}, "run_times": {"relaxation_and_ground_state": ["r²SCAN single point, 10 runs (12 atoms): from 11 s (180 k-points, light settings) to 47 s (180 k-points, spin-polarised, light settings) on 4 vCPUs, summing to 3.8 min.", "r²SCAN single point, 3 runs (24 atoms, spin-polarised, light settings): from 16 s (108 k-points) to 35 s (96 k-points) on 16 vCPUs, summing to 85 s.", "r²SCAN relaxation (12 atoms, 252 k-points, 7 steps): 37 s on 4 vCPUs (Intel Xeon 6975P-C).", "r²SCAN single point with band energies (12 atoms, 280 k-points, bands at 244 k-points): 37 s on 4 vCPUs (AMD EPYC 9R45).", "Together these used 43 vCPU-minutes."]}}